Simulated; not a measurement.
{"formula": "CaAlF5", "space_group": "Immm", "property": "elastic stiffness", "method": {"name": "r²SCAN, from the stresses under strains of about 1% with the atoms relaxed, at 0 K", "program": "dft", "known_error": "In our tests of r²SCAN on semiconductors and insulators without moments, the bulk modulus was typically 6% from the measured one (167 crystals), and the shear modulus 4%, mostly too high (57)."}, "notes": ["The constants are the independent ones, in Voigt's notation, with x along a and y in the plane of a and b.", "The first three moduli are a polycrystal's, as Hill's means of Reuss's and Voigt's bounds, and they give the sound speeds and the Debye temperature. The hydrostatic bulk modulus is a single crystal's, in the limit of zero pressure. The minimum conductivity is Cahill's estimate of what vibrations alone would carry in the same solid fully disordered, at high temperature, and isn't the crystal's.", "An elastically stable crystal can still have unstable vibrations.", "The remaining notes are on the crystal's structure and ground state.", "The gap of a halide in r²SCAN is typically 25 to 35% too narrow, by our tests."], "caution": "Some of these results are doubtful; see the notes after them.", "values": {"bulk_modulus_GPa": 90.5, "shear_modulus_GPa": 39.5, "young_modulus_GPa": 103, "poisson_ratio": 0.31, "elastically_stable": true, "elastic_constants_GPa": {"C11": 198, "C12": 77.2, "C13": 18.4, "C22": 133, "C23": 16.4, "C33": 278, "C44": 14.9, "C55": 14.3, "C66": 64.5}, "density_g_per_cm3": 2.88, "hydrostatic_bulk_modulus_GPa": 88.5, "bulk_modulus_bounds_GPa": [88.5, 92.6], "shear_modulus_bounds_GPa": [27.0, 51.9], "universal_anisotropy_index": 4.6, "bulk_over_shear_modulus": 2.29, "young_moduli_along_x_y_z_GPa": [153, 103, 276], "linear_compressibilities_along_x_y_z_per_TPa": [2.57, 5.63, 3.09], "longitudinal_sound_speed_km_per_s": 7.05, "transverse_sound_speed_km_per_s": 3.7, "mean_sound_speed_km_per_s": 4.14, "debye_temperature_K": 519, "minimum_lattice_thermal_conductivity_W_per_m_K": 1.4}, "structure": {"cell": {"a": 3.684, "b": 6.4, "c": 7.917}, "sites": [["Ca", "2a", 0, 0, 0], ["Al", "2c", 0.5, 0.5, 0], ["F", "2d", 0.5, 0, 0.5], ["F", "4h", 0, 0.2843, 0.5], ["F", "4i", 0, 0, 0.2771]], "relaxed_in": "r²SCAN", "starting_structure": "a calculated one from the Alexandria database"}, "ground_state": {"method": "r²SCAN", "program": "dft", "energy_above_hull_meV_per_atom": 16, "magnetic_order": "none"}, "notes_on_the_results": {"notes": ["The crystal is so anisotropic that its polycrystal's shear modulus, and what follows from that, is only a rough guide.", "The remaining notes are on the crystal's structure and ground state.", "Another structure of this formula, a measured one (COD 1000300) in space group C2/c, lies 11 meV per atom below the crystal."]}, "run_times": {"this_property": ["r²SCAN relaxation in a fixed cell for the elastic constants, 6 runs (7 atoms, 256 k-points): from 7 s (4 steps) to 14 s (6 steps) on 16 vCPUs (Intel Xeon), summing to 57 s.", "r²SCAN relaxation in a fixed cell for the elastic constants (7 atoms, 256 k-points, 1 step): 8 s on 4 vCPUs (Intel Xeon).", "Together these used 16 vCPU-minutes."]}}